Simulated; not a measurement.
{"formula": "Sr4ZrTi3O12", "space_group": "P4/mmm", "property": "surface energy and band edges", "of": {"face": "(1 0 1)", "terminations": ["half a plane of SrO, with TiO2 at 0.46 Å, SrO at 0.94 Å and ZrO2 at 1.43 Å beneath it as cut", "half a plane of SrO, with TiO2 at 0.50 Å and SrO at 0.99 Å beneath it as cut"]}, "method": {"name": "r²SCAN on a slab", "program": "dft"}, "notes": ["The cut leaves half of one plane on each side, and a face that ends in a whole plane can have very different values.", "The cut breaks 27.7 Sr–O (2.75 to 2.93 Å), 6.2 Ti–O (1.93 to 1.99 Å) and 1.5 Zr–O (1.99 Å) bonds per nm², for the two new faces together.", "The slab's two sides differ, so its energy and stress are their means, and any pair of numbers is in the order of the terminations.", "The slab is bare and stoichiometric. A learned potential (PET-OMat) chose its cut and starting positions, from which r²SCAN relaxed it, with its middle held.", "The remaining notes are on the crystal's structure and ground state.", "The gap in r²SCAN is typically 20 to 30% too narrow, by our tests."], "caution": "Some of these results are doubtful; see the notes after them.", "structure": {"cell": {"a": 3.984, "c": 15.821}, "sites": [["Sr", "2g", 0, 0, 0.1355], ["Sr", "2g", 0, 0, 0.3783], ["Zr", "1c", 0.5, 0.5, 0], ["Ti", "1d", 0.5, 0.5, 0.5], ["Ti", "2h", 0.5, 0.5, 0.2552], ["O", "2e", 0, 0.5, 0.5], ["O", "2f", 0, 0.5, 0], ["O", "2h", 0.5, 0.5, 0.134], ["O", "2h", 0.5, 0.5, 0.3779], ["O", "4i", 0, 0.5, 0.2555]], "relaxed_in": "r²SCAN", "starting_structure": "a calculated one from the Materials Project", "slab": {"atoms": 200, "thickness_A": 19.3, "surface_cell": {"a": 7.97, "b": 16.32, "gamma": 90.0}}}, "values": {"mean_surface_energy_J_per_m2": null, "ionisation_energy_eV": null, "electron_affinity_eV": null}, "ground_state": {"method": "r²SCAN", "program": "dft", "energy_above_hull_meV_per_atom": 34, "magnetic_order": "none"}, "notes_on_the_results": {"notes": ["More than 3.5 Å below the face, neighbouring atoms move 0.5 Å against each other as the slab relaxes, so it may no longer be a piece of this crystal. So its figures are unreliable, and none is given as a value.", "The remaining notes are on the crystal's structure and ground state.", "Another structure of this formula, one from the Materials Project in space group Pmmm, lies 8 meV per atom below the crystal."], "on_the_method": {"known_error": "None applies, since it gives no value."}}, "run_times": {"this_property": ["The learned potential PET-OMat, first guess at the structure, which DFT may not use (20 atoms): 13 s on 4 vCPUs (AMD EPYC).", "The learned potential PET-OMat, screening and relaxations of candidate slabs, 3 runs (at most 128 atoms): from 2.0 min (1 face) to 13 min (14 faces) on 16 vCPUs (AMD EPYC), summing to 21 min.", "r²SCAN single point, 12 runs: from 16 s (20 atoms, 72 k-points) to 66 s (40 atoms, 36 k-points, cell with vacuum) on 4 vCPUs (Intel Xeon), summing to 7.3 min.", "r²SCAN single point, 10 runs: from 9 s (40 atoms, 42 k-points) to 2.8 min (200 atoms, 6 k-points, cell with vacuum) on 16 vCPUs (AMD EPYC), summing to 12 min.", "r²SCAN relaxation in a fixed cell, 2 runs (20 atoms, 25 k-points, cell with vacuum): 24 s (5 steps) and 27 s (6 steps) on 4 vCPUs (Intel Xeon).", "r²SCAN relaxation in a fixed cell, 8 runs (cell with vacuum): from 13 s (40 atoms, 25 k-points, 6 steps) to 3.8 min (200 atoms, 3 k-points, 13 steps) on 16 vCPUs, summing to 9.4 min.", "r²SCAN single point with band energies, 5 runs (cell with vacuum): from 19 s (40 atoms, 36 k-points, bands at 23 k-points) to 6.3 min (200 atoms, 6 k-points, bands at 17 k-points) on 16 vCPUs (AMD EPYC), summing to 11 min.", "r²SCAN single point with band energies (20 atoms, 36 k-points, bands at 1 k-point): 11 s on 4 vCPUs (Intel Xeon).", "HSE06 single point with band energies (20 atoms, 36 k-points, bands at 1 k-point): 8 s on 16 vCPUs (AMD EPYC).", "HSE06 single point, 3 runs (cell with vacuum): from 16 s (20 atoms, 16 k-points) to 84 s (60 atoms, 4 k-points) on 16 vCPUs (AMD EPYC), summing to 2.1 min.", "Together these used 15 vCPU-hours.", "These runs were for 5 cuts of its faces together."]}}